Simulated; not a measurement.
{"formula": "AgTeF6", "space_group": "Fm-3m", "property": "lattice thermal conductivity", "of": {"temperature_K": 600}, "method": {"name": "the phonons' Boltzmann equation with three-phonon, four-phonon and isotope scattering but none by electrons, and wave-like tunnelling between branches, on forces from r²SCAN", "program": "The DFT code, phono3py 4.13 and FourPhonon 1.3, with our own scripts for the force constants", "known_error": "In our tests near 300 K, some in PBEsol, crystals that were too anharmonic for this method or had imaginary modes came out at 0.3 to 4 times the measured value."}, "notes": ["The crystal is taken as perfectly ordered, and any mixing of its elements on one kind of site, as in a solid solution, would usually lower the conductivity, and greatly if their masses differ widely.", "In r²SCAN the crystal has no gap, or one of under 0.1 eV. Heat that electrons carry, which is most of a good metal's, is left out, and so is their scattering of phonons. In our test, InAs, InSb and black phosphorus, whose calculated gaps are under 0.1 eV, came within 13% of their measured conductivities. Cu, TiC and θ-TaN came within 15% of the lattice's part in published calculations that have that scattering, but W was 4 times as high. Al was about 2 to 3.5 times as high as published even without it. TiN, HfN, TaC and NbC, which were checked for their high values, were 4 to 9 times as high as published lattice parts.", "The supercells' electrons are smeared by 0.2 eV, which weakens any anomaly that comes from the Fermi surface.", "Wavevectors q are in the reciprocal axes of the conventional cell.", "The values leave out spin–orbit coupling."], "caution": "Some of these results are doubtful; see the notes after them.", "structure": {"cell": {"a": 8.603}, "sites": [["Ag", "4a", 0, 0, 0], ["Te", "4b", 0.5, 0.5, 0.5], ["F", "24e", 0.269, 0, 0]], "relaxed_in": "r²SCAN", "starting_structure": "a calculated one from the Alexandria database"}, "values": {"conductivity_W_per_m_K": null}, "ground_state": {"method": "r²SCAN", "program": "dft", "energy_above_hull_meV_per_atom": 94, "magnetic_order": "none"}, "notes_on_the_results": {"notes": ["The conductivity isn't settled, since in displacements as large as thermal motion's at 600 K the cubic forces are 35.9% of the harmonic ones, and we trust force constants of the lattice at rest only up to 30%. The fitted force constants give no imaginary phonon.", "Its phonons' widths are on average 55.8% of their frequencies, counting none as over 100%, where we trust this perturbation theory only up to 8%. Without four-phonon scattering, whose calculated rates are unsure once they are so high, the mean width would be 21.8%. The solution itself came to 0.69 W/(m K), as a mean over directions. That and the figures below may be far off, and count as no values. In our tests, crystals that were too anharmonic mostly came out at 0.4 to 0.9 times their measured conductivities, but CuI at 4 times. The force constants were fitted to the forces in 62 randomly displaced supercells, without the long-range forces of Born charges, which need a gap.", "The heat capacity is 2.03 MJ/(m³ K). In displacements as large as classical thermal motion's, the cubic forces are 36% of the harmonic ones. The strongest bonds set that figure, which says little of a loosely held atom. Over all the modes, most of which carry little heat, the phonons' widths are on average 55.8% of their frequencies, and would be 21.8% without four-phonon scattering. Four-phonon collisions make 55% of the scattering of those that carry the heat.", "Half of the heat is carried by phonons below 33 cm⁻¹, and nine tenths below 327, in a spectrum that reaches 477 and whose widest gap runs from 211 to 266. Half is carried by free paths of over 1.3 nm, in modes that hold 2.0% of the heat capacity. Half is carried by phonons that are faster than 2.5 km/s, and half by those that live longer than 0.51 ps. These medians follow whichever modes still carry the heat, so more scattering can raise them.", "By frequency, in steps of 50 cm⁻¹ from zero, the shares of the heat are 66, 11, 5, 4, 1, 1, 5 and 3%, with 4% above 400. By branch, counted from the lowest at each wavevector, the first 6 carry 39, 22, 4, 3, 0 and 9%, and the other 18 together 23%.", "These are the 8 modes with the largest shares of the heat on this mesh of 1,331 wavevectors, each with its number of equivalent wavevectors, its frequency, speed and lifetime, and their joint share: branch 2 at q = (3/11, 1/11, 1/11), ×24, 20 cm⁻¹, 3.3 km/s, 1.8 ps, 7.0%; branch 1 at q = (3/11, 3/11, 1/11), ×24, 20 cm⁻¹, 3.5 km/s, 1.3 ps, 5.1%; branch 1 at q = (3/11, 1/11, 1/11), ×24, 17 cm⁻¹, 2.7 km/s, 1.9 ps, 4.9%; branch 1 at q = (5/11, 3/11, 1/11), ×48, 24 cm⁻¹, 2.8 km/s, 0.56 ps, 2.8%; branch 2 at q = (1/11, 1/11, 1/11), ×8, 15 cm⁻¹, 2.5 km/s, 2.5 ps, 2.6%; branch 1 at q = (1/11, 1/11, 1/11), ×8, 15 cm⁻¹, 2.5 km/s, 2.5 ps, 2.6%; branch 1 at q = (7/11, 3/11, 1/11), ×48, 28 cm⁻¹, 2.2 km/s, 0.72 ps, 2.3%; branch 2 at q = (5/11, 1/11, 1/11), ×24, 23 cm⁻¹, 2.8 km/s, 0.76 ps, 2.0%. The modes nearest Γ also stand for the longer waves that the mesh misses, so their shares, and those of the lowest frequencies, depend on the mesh. The four-phonon rates are sampled at random, so the lifetime and share of a mode that is scattered mostly that way can be far off.", "It would be 59% higher without four-phonon scattering, the same with one isotope of each element, and the same by relaxation times, which treat every collision as resisting the flow. Tunnelling between modes gives 76% of it, or 0.52 W/(m K), which is left out of the shares of the heat above. In grains of 100 nm, whose walls scatter every phonon, it is 0.68 W/(m K), or 99% as much. That includes 0.52 W/(m K) of tunnelling, which was calculated again with the walls' scattering added to the modes' widths. Of the heat in those grains, tunnelling aside, half is carried below 33 cm⁻¹ and nine tenths below 328, and the lowest three branches carry 65%. Tunnelling isn't calculated again for the mean values without four-phonon scattering and with one isotope of each element, but is held at 0.52 W/(m K).", "By the fitted force constants, the lowest optical mode at Γ is 33 cm⁻¹, with 100% of its kinetic energy on F; and the lowest mode of the waves that double the cell, at X, is 28 cm⁻¹, moving the atoms mostly across the wavevector, with 39% of its kinetic energy on Te, 33% on Ag and 29% on F. Under 40 cm⁻¹ the fit can be off by tens of cm⁻¹, and can hide a weak instability. A mode can be low because its atoms are heavy, so these shares needn't show which atom is held most loosely.", "At 600 K its phonons are strongly damped. Heat then also shifts their frequencies, which is left out, and can change the value by a third or more.", "A separate calculation of its harmonic spectrum, by frozen waves, found no imaginary mode at its own wavevectors.", "The remaining notes are on the crystal's structure and ground state.", "The crystal's relaxation began in space group C2/m with 8 atoms in the primitive cell, and ended within 0.03 Å of the higher symmetry of space group Fm-3m.", "In our runs, under 1% of the halogen-rich crystals that began from a measured structure were metals without moments. So the real crystal may distort, split its valences or take moments, and have a gap, though HSE06 seldom opened one in such a metal's own structure."]}, "run_times": {"this_property": ["Drawing of randomly displaced supercells: 1 s on 4 vCPUs (AMD EPYC).", "r²SCAN single point, 66 runs: from 7 s (24 atoms, 36 k-points) to 81 s (40 atoms, 4×4×4 k-mesh) on 16 vCPUs, summing to 26 min.", "phono3py and FourPhonon, phonon Boltzmann transport with three-phonon scattering and randomly sampled four-phonon processes, after a fit of force constants to given forces (8 atoms, 1,331 three-phonon q-points): 50 s on 16 vCPUs (AMD EPYC).", "Together these used 7.3 vCPU-hours."]}}